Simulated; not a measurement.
{"material": "amorphous Si₇₄N₂₆ at 2.586 g/cm³", "nominal_atomic_percent": {"N": 26.0, "Si": 74.0}, "how_its_cells_were_made": "Learned potentials (NEPs) cooled 6 melts of about 100 atoms (starting temperature 2700 to 3300 K) at 4.7 to 23 K/ps, at the stated density. Of several coolings of each, the amorphous one of lowest energy was annealed by the learned potential PET-MAD. The amorphous ones were 6 from NEP89. VASP, in r²SCAN+rVV10 without spin, then relaxed each glass's atoms at 0 K. Springs hindered gas molecules from forming while it was hot. The density is an input. So fast a quench leaves far more dangling bonds than a real film has, and the composition may really crystallise or unmix.", "cell": "Number 4 of 6. One cell's values scatter about the glass's.", "atoms_in_the_cell": {"N": 26, "Si": 74}, "structure": {"method": "A learned potential's quench, last relaxed in r²SCAN+rVV10 by our DFT code.", "cubic_cell_side_angstrom": 11.618, "positions_angstrom": {"N": [[6.26, 8.68, 4.78], [5.24, 0.18, 9.96], [7.06, 4.61, 1.55], [4.81, 9.23, 2.56], [2.24, 11.43, 2.72], [2.93, 7.18, 2.4], [3.75, 10.72, 0.46], [3.77, 7.74, 4.93], [4.14, 0.81, 7.32], [3.55, 3.44, 8.41], [6.03, 2.44, 8.7], [4.97, 3.33, 2.82], [4.03, 10.75, 4.85], [3.11, 4.82, 4.21], [1.74, 0.35, 6.15], [8.93, 2.02, 9.03], [4.89, 0.5, 2.51], [6.03, 2.03, 0.51], [7.03, 0.42, 7.65], [4.85, 3.16, 5.83], [5.31, 6.43, 3.01], [6.7, 4.62, 4.53], [7.8, 3.07, 6.64], [3.14, 1.86, 4.27], [6.53, 10.83, 0.57], [5.98, 4.88, 7.5]], "Si": [[1.48, 4.49, 3.52], [5.49, 0.81, 8.38], [8.06, 10.85, 6.91], [0.61, 8.61, 10.17], [8.29, 8.67, 2.27], [0.46, 9.33, 0.78], [1.89, 1.96, 5.57], [10.49, 2.11, 8.2], [6.8, 7.51, 3.6], [10.3, 4.74, 10.72], [7.14, 5.97, 8.27], [8.71, 1.14, 10.54], [10.27, 1.47, 0.76], [9.58, 6.98, 1.42], [9.49, 3.08, 6.12], [3.66, 2.49, 6.97], [0.21, 5.87, 7.92], [6.58, 3.64, 0.13], [0.05, 8.27, 4.22], [9.5, 2.12, 4.04], [0.84, 0.96, 11.5], [1.91, 10.45, 9.28], [7.93, 9.76, 0.26], [2.41, 3.48, 9.77], [10.44, 5.32, 6.2], [2.44, 6.28, 7.88], [8.58, 6.77, 6.54], [2.6, 5.33, 11.16], [6.37, 3.93, 6.1], [4.75, 2.03, 1.66], [9.78, 9.77, 3.71], [8.02, 4.72, 10.23], [8.1, 8.09, 10.12], [3.92, 7.53, 6.67], [2.59, 9.27, 7.41], [2.14, 10.91, 1.07], [10.7, 3.77, 1.19], [10.68, 10.97, 1.87], [0.57, 8.98, 6.34], [0.23, 2.48, 4.06], [5.71, 7.15, 11.43], [11.01, 8.13, 8.18], [11.44, 5.94, 4.21], [3.6, 0.32, 3.63], [7.56, 2.06, 7.99], [9.75, 10.7, 10.36], [2.66, 2.4, 0.32], [5.19, 3.98, 8.76], [5.8, 7.91, 7.96], [10.25, 7.11, 10.82], [0.32, 11.13, 5.55], [4.63, 8.48, 9.87], [1.41, 8.03, 2.37], [8.04, 5.76, 4.47], [9.13, 9.48, 8.54], [3.29, 11.19, 6.43], [2.56, 7.29, 9.97], [0.66, 0.23, 3.32], [5.1, 10.66, 1.56], [4.53, 7.64, 1.79], [6.46, 0.65, 11.15], [4.07, 3.3, 4.3], [0.17, 3.84, 9.15], [3.66, 6.42, 3.83], [7.64, 6.01, 0.56], [9.75, 5.15, 2.88], [4.89, 5.0, 10.89], [4.67, 9.21, 4.34], [6.05, 4.67, 2.92], [7.15, 8.82, 6.28], [0.08, 0.26, 9.4], [1.43, 4.2, 1.23], [4.01, 10.64, 10.37], [9.65, 0.02, 5.3]]}}, "density": {"method": "It's an input.", "g_per_cm3": 2.59}, "pressure": {"method": "The static pressure at that density, in r²SCAN+rVV10 by our DFT code.", "known_error": "It was within 1.5 GPa of VASP's in 19 films. It depends on the quench, and isn't a prediction of a deposited film's stress.", "gpa": 0.6}, "thermal_conductivity": {"method": "Calculated by the harmonic theory of Allen and Feldman, in r²SCAN+rVV10 without spin, by our plane-wave PAW DFT code. That relaxed the cell's atoms again at its volume, to 0.003 eV/Å, and found its force constants by perturbation theory, at 500 eV and the k-point (¼, ¼, ¼). They were interpolated to 4×4×4 wavevectors. The long-ranged forces of the Born charges are left out in this cell, where the filled and empty levels at that k-point, which may be a defect's, lie within 0.5 eV, and the levels there are smeared by 0.05 eV. A mode's diffusivity sums its couplings to the others by the heat flux, and we gave that sum's delta function a Gaussian's standard deviation of 1.3 meV, which is four spacings of the lower half of the modes. The modes have Bose–Einstein statistics, and the structure is frozen at every temperature. Anharmonicity, the long free paths of sound waves, any electrons' heat and a film's interfaces are left out.", "known_error": "It failed its check, and can read far too low. For 17 films of silicon nitride, silicon and carbon at room temperature, it gave a median 0.7 of the measured value, and 0.4 to 1.0 for eight in ten. It told them apart no better than one constant does. Hydrogenated silicon came out at a third of the measured value, and a bulk diamond-like carbon at under a tenth. Three carbon films read 0.8 to 1.5 at room temperature, and 0.4 to 0.9 at 100 K.", "cautions": ["Some of these results are doubtful; see the notes after them."], "at_300_k_w_per_m_k": 0.749, "along_x_y_and_z_at_300_k_w_per_m_k": [0.672, 0.769, 0.807], "by_temperature_w_per_m_k": {"100 K": 0.395, "150 K": 0.55, "200 K": 0.647, "250 K": 0.709, "300 K": 0.749, "400 K": 0.797, "500 K": 0.823, "600 K": 0.838}, "notes_on_the_results": {"cautions": ["In this cell, halving or doubling the Gaussian changes the value at 100 K by 13%."]}}, "run_times": ["r²SCAN+rVV10 relaxation, perturbation theory and Allen–Feldman sums in our DFT code (100 atoms): 577 s on 16 vCPUs (AMD EPYC)."]}